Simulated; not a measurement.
{"formula": "Cs2RbMg2Br7", "space_group": "I4/mmm", "property": "electric field gradients and quadrupole couplings", "method": {"name": "r²SCAN+rVV10", "program": "dft", "known_error": "In our tests on 74 crystals, 83 quadrupole couplings of various elements lay typically 10% from the measured ones, and within 25% four times in five, though small ones can be far off."}, "notes": ["The gradients are for atoms at rest. Vzz is the tensor's principal value of largest size. A coupling is the size of eQVzz/h, for the isotope's tabulated quadrupole moment Q (Stone, IAEA, INDC(NDS)-0833, 2021). A site's number counts its element's sites in the structure's order.", "The remaining notes are on the crystal's structure and ground state.", "The gap of a halide in r²SCAN+rVV10 is typically 25 to 35% too narrow, by our tests."], "structure": {"cell": {"a": 5.327, "c": 28.028}, "sites": [["Cs", "4e", 0, 0, 0.1816], ["Rb", "2a", 0, 0, 0], ["Mg", "4e", 0, 0, 0.404], ["Br", "2b", 0, 0, 0.5], ["Br", "4e", 0, 0, 0.31], ["Br", "8g", 0, 0.5, 0.0916]], "relaxed_in": "r²SCAN+rVV10", "starting_structure": "a calculated one from the Alexandria database"}, "values": {"sites": {"Cs": {"Vzz_1e21_V_per_m2": -0.53, "asymmetry": 0.0, "isotope": "133Cs", "quadrupole_coupling_size_MHz": 0.044, "highest_NQR_line_MHz": 0.009}, "Rb": {"Vzz_1e21_V_per_m2": 0.3, "asymmetry": 0.0, "isotope": "87Rb", "quadrupole_coupling_size_MHz": 0.979, "highest_NQR_line_MHz": 0.489}, "Mg": {"Vzz_1e21_V_per_m2": -0.37, "asymmetry": 0.0, "isotope": "25Mg", "quadrupole_coupling_size_MHz": 1.8, "highest_NQR_line_MHz": 0.54}, "Br1": {"Vzz_1e21_V_per_m2": 19.1, "asymmetry": 0.0, "Vzz_axis": "along c (towards a neighbouring Mg)", "isotope": "79Br", "quadrupole_coupling_size_MHz": 142, "highest_NQR_line_MHz": 71.2}, "Br2": {"Vzz_1e21_V_per_m2": 10.7, "asymmetry": 0.0, "Vzz_axis": "along c (towards a neighbouring Mg)", "isotope": "79Br", "quadrupole_coupling_size_MHz": 80.2, "highest_NQR_line_MHz": 40.1}, "Br3": {"Vzz_1e21_V_per_m2": 18.1, "asymmetry": 0.07, "Vzz_axis": "at right angles to c (towards a neighbouring Mg)", "isotope": "79Br", "quadrupole_coupling_size_MHz": 135, "highest_NQR_line_MHz": 67.7}}}, "ground_state": {"method": "r²SCAN+rVV10", "program": "dft", "energy_above_hull_meV_per_atom": 27, "magnetic_order": "none"}, "notes_on_the_results": {"notes": ["By Löwdin's projections, Br1's p orbital along the axis of Vzz holds 1.85 electrons, and the two across it 1.95 each on average; Br2's p orbital along the axis of Vzz holds 1.82 electrons, and the two across it 1.86 each on average; Br3's p orbital along the axis of Vzz holds 1.85 electrons, and the two across it 1.91 each on average. These counts move charge from anions to cations, so they compare only between sites with like neighbours, and to about 0.03 electron. In our tests an imbalance of under 0.2 electron followed the gradient poorly."]}, "run_times": {"this_property": ["r²SCAN+rVV10 single point with electric field gradients (12 atoms, 100 k-points): 29 s on 4 vCPUs (Intel Xeon).", "r²SCAN+rVV10 single point (12 atoms, 100 k-points): 22 s on 4 vCPUs (Intel Xeon).", "Together these used 3.4 vCPU-minutes."]}}